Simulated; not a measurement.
{"formula": "La2O3", "space_group": "Ia-3", "property": "barrier to an ion's migration", "of": {"ion": "La", "charge": 3, "mechanism": "interstitial", "path": "the easiest"}, "method": {"name": "r²SCAN in a supercell, on paths from nudged elastic bands in the learned potential PET-OMat", "program": "The DFT code, with UPET 0.3.1 and ASE 3.30 for the paths", "known_error": "For insulators' own interstitials we have compared only four barriers with measurements, and plain r²SCAN was 0.2 to 0.4 eV too low for F in three fluorites, and 0.06 for Ag in AgBr; the highest of those barriers is about 1.0 eV."}, "notes": ["The barrier is the least energy, above the lowest form of one isolated interstitial, at which the hops that were found join into an endless path. The energy to make the interstitial, its binding to other defects, and zero-point motion are left out.", "Within one search, any second potential only recalculates the energies, with no atom moved, and its figures aren't given here.", "The search follows a limited number of forms and hops, and can miss a lower path.", "Fixed settings of the search for hops, unless a run says otherwise: BFGS relaxes the defect's forms to 0.015 eV/Å or for 150 steps, whichever comes first. A band starts with 5 to 9 images between its ends, and has springs of 1 eV/Å² and the improved tangent. FIRE moves it to 0.3 eV/Å or for 25 steps, and then, with its top image climbing and looser limits for the others, to 0.04 eV/Å or for 80 steps. A band that passes a resting place is split there. A top image that hasn't settled is then moved on its own, by BFGS. A hop is given up if its ends relax to other places, if over 0.12 eV/Å is left on its top image, or if an atom jumps over 2.2 Å between images. In a larger cell BFGS relaxes each form and saddle to 0.01 eV/Å or for 110 steps, with a saddle kept from moving along its band. Any band still running 120 minutes into the search is stopped, and so is any relaxation at 180 minutes.", "Fixed settings of DFT's correction of a hop: it takes up to 10 quasi-Newton steps, which start from the potential's force constants and move no atom over 0.2 Å. They end once the next is predicted to change the energy by under 0.02 eV, or 0.06 after the last that is allowed, and that change is added. A saddle whose first forces reach 0.15 eV/Å (rms) is also tested by a step off it, if any step is left.", "The remaining notes are on the crystal's structure and ground state.", "The gap in r²SCAN is typically 20 to 30% too narrow, by our tests."], "values": {"barrier_eV": 1.11, "path_crosses_the_crystal": "along ⟨111⟩, or along a like direction in a separate row", "hops_calculated_in_DFT": [{"between": "form A and form B", "length_Å": 2.61, "direction": "along ⟨111⟩", "saddle_above_the_lowest_form_eV": 1.11}, {"between": "form A and form C", "length_Å": 2.36, "saddle_above_the_lowest_form_eV": 1.23}], "neighbours_of_the_moving_ion": {"at_the_limiting_saddle": "3 O at 2.25 Å and 3 La at 2.96 Å", "nearest_other_atom_there": "O at 3.08 Å", "nearest_O_there_had_they_not_moved": "2.31 Å"}, "by_the_learned_potential_alone": {"barrier_without_size_correction_eV": 1.16, "energies_along_the_limiting_hop_without_size_correction_eV": [0.0, 0.34, 0.91, 1.16, 0.86, 0.53, 0.35], "limiting_hop_bows_by_Å": 0.0}}, "structure": {"cell": {"a": 11.379}, "sites": [["La", "8a", 0, 0, 0], ["La", "24d", 0.2789, 0, 0.25], ["O", "48e", 0.102, 0.1393, 0.6285]], "relaxed_in": "r²SCAN", "starting_structure": "a calculated one from the Materials Project"}, "ground_state": {"method": "r²SCAN", "program": "dft", "energy_above_hull_meV_per_atom": 0, "magnetic_order": "none"}, "notes_on_the_results": {"notes": ["The supercell has 80 atoms and repeats every 11.4 Å, with the crystal's lattice held. The interstitial is made by adding La³⁺, against a uniform background charge, so no polaron goes with it. A real interstitial may take a lower charge than that. PET-MAD was tried first, but didn't reach the saddle of a hop that might decide the barrier.", "The potential's own values and the hops' lengths come from structures that the learned potential PET-OMat relaxed and DFT didn't. The potential was trained on PBE, and has no notion of charge.", "As the potential relaxes it in this supercell, without DFT, the interstitial can rest in several forms. Form A is at (0.12, 0.12, 0.12), with 6 O at 2.37 to 2.61 Å and 4 La at 3.04 Å. Form B, which is 0.35 eV higher, is at (0.25, 0.25, 0.25), with 6 O at 2.44 Å and 6 La at 3.14 Å. Form C, which is 0.52 eV higher, is at (0.01, 0.00, 0.25), with 4 O at 2.27 to 2.39 Å, 2 more O at 2.67 Å and 6 La at 2.94 to 3.37 Å.", "The path also needs 1 other kind of hop, with a lower saddle, which this calculation left to the potential.", "The barrier isn't corrected for the strain between the defect and its periodic copies, which is often worth 0.1 eV. The potential's correction, from a cell of 320 atoms (19.7 Å), wasn't applied, since its energies, on structures that it relaxed and DFT didn't, shift there against each other by up to 0.52 eV, which is more than strain would explain, so the cell's size may matter more than usual. By a sum over point charges, the charge's interaction with its copies makes the barrier too low by about 0.6 eV divided by the static permittivity, which wasn't calculated.", "On the potential's interstitial and saddle, r²SCAN found forces of 0.28 eV/Å (rms). Relaxing them in r²SCAN moved atoms by up to 0.08 Å. That took 3 steps for the interstitial and 5 steps for the saddle.", "Joining hops into one network in all three directions takes 1.23 eV, by a calculation that rests partly on structures which only the potential relaxed."]}, "run_times": {"this_property": ["The learned potential PET-MAD, relaxations and nudged elastic bands for an interstitial's hops (81 atoms, at least 3 paths, minima and saddles relaxed again with 321 atoms): 7.8 min on 16 vCPUs (AMD EPYC).", "The learned potential PET-OMat, relaxations and nudged elastic bands for an interstitial's hops (81 atoms, at least 3 paths, minima and saddles relaxed again with 321 atoms): 2.7 min on 16 vCPUs (AMD EPYC).", "The learned potential PET-OMat, finite-difference Hessian to precondition DFT's steps, 3 runs (81 atoms): 44 to 60 s each on 4 vCPUs (AMD EPYC), summing to 2.7 min.", "r²SCAN single point, 17 runs (81 atoms, 1 k-point, charged cell): 28 to 43 s each on 4 vCPUs (AMD EPYC), summing to 10 min.", "Together these used 3.7 vCPU-hours."]}}